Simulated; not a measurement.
{"formula": "TiAu", "space_group": "P4/mmm", "property": "electric field gradients and quadrupole couplings", "method": {"name": "r²SCAN", "program": "dft", "known_error": "These runs use the DFT code's usual PAW data, as the ground state did."}, "notes": ["The gradients are for atoms at rest. Vzz is the tensor's principal value of largest size. A coupling is the size of eQVzz/h, for the isotope's tabulated quadrupole moment Q (Stone, IAEA, INDC(NDS)-0833, 2021).", "Spin–orbit coupling is left out, which can move the gradients at and beside Au. In our tests it moved some heavy elements' by next to nothing, and Bi's in Bi₂Se₃ by over half.", "The gradients are those of the magnetic state, whose order, uneven filling of the orbitals or slight distortion can give a site a gradient or an asymmetry that the structure's symmetry forbids. Where it makes a site's atoms differ, the largest is given. An NQR line leaves out the hyperfine field of that order, which would split it.", "The remaining notes are on the crystal's structure and ground state.", "r²SCAN can give a metal moments that are too large, or that the real one lacks, and can choose the wrong order."], "caution": "Some of these results are doubtful; see the notes after them.", "structure": {"cell": {"a": 2.93, "c": 3.938}, "sites": [["Ti", "1a", 0, 0, 0], ["Au", "1d", 0.5, 0.5, 0.5]], "relaxed_in": "r²SCAN", "starting_structure": "a calculated one from the Materials Project"}, "values": {"sites": {"Ti": {"Vzz_1e21_V_per_m2": 2.69, "asymmetry": 0.0, "isotope": "49Ti", "quadrupole_coupling_size_MHz": 16.1, "highest_NQR_line_MHz": 3.44}, "Au": {"Vzz_1e21_V_per_m2": -19.7, "asymmetry": 0.0, "Vzz_axis": "along c", "isotope": "197Au", "quadrupole_coupling_size_MHz": 260, "highest_NQR_line_MHz": 130}}}, "ground_state": {"method": "r²SCAN", "program": "dft", "energy_above_hull_meV_per_atom": 47, "magnetic_order": "antiferromagnetic"}, "notes_on_the_results": {"notes": ["By Löwdin's projections in the DFT code, Au's d orbitals hold 9.58 electrons, and dxy + dx²−y² − (dxz + dyz)/2 − dz² is +0.04, with z along the axis of Vzz. These counts move charge from anions to cations, so they compare only between sites with like neighbours, and to about 0.03 electron. A positive imbalance makes Vzz more positive, but uneven p orbitals, which aren't counted, often outweigh it.", "The gradient at Au is less sure than the known error says. Those of linear gold(I) were 11 to 38% too small, and those of square-planar gold(III) up to 1.9 mm/s off, most of all where the measured one is near zero.", "At Ti, a coarser mesh of k-points may change the gradient by up to a quarter, or by 0.04 × 10²¹ V/m² where it is small.", "The remaining notes are on the crystal's structure and ground state.", "The crystal's relaxation began in space group Pm-3m with 2 atoms in the primitive cell, and didn't keep that symmetry.", "The crystal lies 47 meV per atom above another structure of this formula, one from the Materials Project in space group Pmma.", "Against the structure on which the magnetic orders were first compared, the lowest one's relaxation strains the crystal by up to 19.0%."]}, "run_times": {"this_property": ["r²SCAN single point with electric field gradients (4 atoms, 14,580 k-points, spin-polarised): 34 s on 16 vCPUs (Intel Xeon).", "r²SCAN single point with electric field gradients on a coarser k-mesh as a check (4 atoms, 5,488 k-points, spin-polarised): 2.6 min on 4 vCPUs (Intel Xeon).", "r²SCAN single point (4 atoms, 3,072 k-points, spin-polarised): 20 s on 4 vCPUs (AMD EPYC).", "Together these used 21 vCPU-minutes."]}}